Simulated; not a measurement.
{"formula": "SrCO3", "space_group": "Pnma", "property": "relaxed structure and ground state", "method": {"name": "r²SCAN0", "program": "dft", "in_general": "The crystal is relaxed with density functional theory in a plane-wave PAW code, using r²SCAN0, a hybrid of r²SCAN with a quarter of exact exchange, with spin. DFT starts from a learned potential's guess (PET-MAD or PET-OMat) where that lies near the starting structure, and from the starting structure too where the guess goes far. A few collinear magnetic orders are tried wherever a moment survives, and the relaxation keeps the starting symmetry unless such an order lowers it. All this is at 0 K, for perfectly ordered crystals, without zero-point energy, spin–orbit coupling, a Hubbard U or long-range dispersion forces. Here r²SCAN relaxes each crystal first and searches its magnetic orders. r²SCAN0 then relaxes it again on a coarser k-mesh, and its energy is corrected to the usual mesh by the change that r²SCAN shows between the two. In HSE06, where we tested it, that leaves an error of about 2 meV per atom in an insulator, and up to 20 in a metal. Where both functionals give a crystal no moments and a gap of over 0.15 eV, and r²SCAN shows that the coarser mesh displaces its structure, that is corrected in the same way."}, "structure": {"cell": {"a": 5.986, "b": 5.087, "c": 8.389}, "sites": [["Sr", "4c", 0.2435, 0.25, 0.0839], ["C", "4c", 0.086, 0.25, 0.7417], ["O", "4c", 0.0949, 0.25, 0.59], ["O", "8d", 0.0866, 0.0329, 0.8181]], "relaxed_in": "r²SCAN0", "starting_structure": "a measured one from the Crystallography Open Database", "before_relaxation": {"space_group": "Pnma", "cell": {"a": 6.02, "b": 5.093, "c": 8.376}, "sites": [["Sr", "4c", 0.2417, 0.25, 0.0841], ["C", "4c", 0.08, 0.25, 0.742], ["O", "4c", 0.095, 0.25, 0.587], ["O", "8d", 0.088, 0.031, 0.819]]}}, "values": {"volume_Å3_per_atom": 12.77, "density_g_per_cm3": 3.84, "formation_energy_eV_per_atom": -2.492, "band_gap_eV": 7.68, "least_direct_gap_eV": 7.7, "magnetic_order": "none"}, "measured": ["Measured at an unlisted temperature: a = 6.020 Å, b = 5.093 Å and c = 8.376 Å (Pannhorst and Löhn, Zeitschrift für Kristallographie 131, 455, 1970; COD 9008198). The relaxed volume is 0.5% smaller. In the measured cell, the relaxed fractional coordinates put every atom within 0.04 Å of its measured place."], "notes_on_the_results": {"notes": ["Relaxed SrCO₃: space group Pnma, 20 atoms in the primitive cell, 12.77 Å³ per atom, 3.84 g/cm³", "Neighbours: Sr has 9 O at 2.56 to 2.72 Å. C has 3 O (1 at 1.27 and 2 at 1.28 Å). O1 has 1 C at 1.27 Å and 3 Sr (1 at 2.56 and 2 at 2.72 Å). O2 has 1 C at 1.28 Å and 3 Sr (1 at 2.58, 1 at 2.64 and 1 at 2.66 Å). The shortest Sr–C distance is 3.02 Å.", "Formation energy: −2.492 eV per atom, from fcc Sr (space group Fm-3m, ferromagnetic in the lowest state that our search found in r²SCAN0, unlike the real metal), graphite (space group P6_3/mmc) and O₂ molecules.", "Magnetism: no moments.", "r²SCAN had relaxed the crystal to 12.91 Å³ per atom.", "Band gap (r²SCAN0): 7.68 eV, indirect, from the zone-boundary point k = (0.5, 0, 0) to Γ. The least direct gap is 7.70 eV, at Γ. On this structure r²SCAN's gap is 5.20 eV, and its least direct gap is 5.22 eV. Here k is in the reciprocal axes of the conventional cell."]}, "run_times": {"this_calculation": ["r²SCAN single point, 4 runs (20 atoms): from 5 s (18 k-points) to 18 s (160 k-points) on 4 vCPUs, summing to 44 s.", "r²SCAN relaxation (20 atoms, 36 k-points, 5 steps): 11 s on 4 vCPUs (Intel Xeon).", "r²SCAN0 relaxation (20 atoms, 18 k-points, 6 steps): 27 s on 16 vCPUs (AMD EPYC).", "r²SCAN single point with band energies (20 atoms, 36 k-points, bands at 71 k-points): 6 s on 16 vCPUs (AMD EPYC).", "r²SCAN single point with band energies (20 atoms, 36 k-points, bands at 15 k-points): 7 s on 4 vCPUs (AMD EPYC).", "r²SCAN0 single point with band energies (20 atoms, 24 k-points, bands at 2 k-points): 16 s on 16 vCPUs (AMD EPYC).", "Together these used 17 vCPU-minutes."]}}